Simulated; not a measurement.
{"molecule": "ScBr3", "what": "How scandium tribromide ionises, takes up an electron and breaks into ions, in the gas", "formula": "Br3Sc", "about": "Each species is calculated as one molecule in vacuum, in its lowest form found. Molecules are chosen to fill series, and some have never been made.", "series": ["The ions of MBr3, in the gas", "The ions of ScX3, in the gas", "The ions of ScCp₃₋ₙBrₙ, in the gas", "The ions of ScCl₃₋ₙBrₙ, in the gas", "The ions of ScBrₙ, in the gas", "The ions of ScBr₃₋ₙ(NH2)ₙ, in the gas", "Ions by the loss of Br from MBr3, in the gas", "Ions by the loss of X from ScX3, in the gas", "Ions by the loss of Br from ScBrₙ, in the gas"], "method": {"program": "PySCF 2.15.1, with density fitting. Our own code converges most of its orbitals, by direct minimisation, moves the atoms, and does some of its sums in a faster order.", "structures": "Relaxed in ωB97X-D3(BJ) and def2-TZVP (def2-SVP on C and H past 12 atoms), with core potentials beyond Kr, and with diffuse s and p functions for an anion. Differences of its forces gave the harmonic vibrations. Hirshfeld's charges and spins rest on spherical, spin-restricted Hartree–Fock atoms in their ground configurations, with fractional fillings.", "search": "A neutral's shapes, conformers and spins were searched with the learned potential OrbMol-v2, and then with DFT. Each ion was relaxed in its likely spins, first in def2-SVP, from the neutral's structure, from forms that the potential proposed and, with up to 8 atoms, from stretched and bent ones. It's the lowest form that any start reached, even if its bonds changed. Other isomers weren't searched for, and may lie lower.", "energies": "Differences of single points on those structures, with all electrons and scalar relativity (X2C), in x2c-TZVPPall with diffuse s, p and d functions (on H, x2c-TZVPall with a diffuse s). Each electronic state is the lowest found in ωB97X-D3(BJ), and the other methods start from it. Open shells are unrestricted, and so is a singlet where that was found to lower it. The main method is ωB97M-V, whose VV10 term is added after convergence, and B2GP-PLYP is a double hybrid. Each species has the spin that is lowest in ωB97M-V, unless all three other functionals put another lower. PBE0, and r²SCAN more so, tend to spread a hole or an extra electron too widely, which makes such ions too stable. An anion counts only if it holds its electron, in ωB97M-V and at its own structure, since the energy of one that doesn't depends on the basis.", "CCSD(T)": "On BHandHLYP's determinant of the same state, in x2c-QZVPPall with diffuse s to f functions (on H, x2c-TZVPPall with diffuse s and p). The empty orbitals are cut to the natural ones with fillings over about 10⁻⁴, and MP2 adds the rest. The valence is correlated, with the outer core of groups 1 to 12 and the filled d shell of groups 13 and 14. It isn't extrapolated to a complete basis.", "shared_terms": "Every method's value includes the same spin–orbit shift, from two-component X2C with Boettger's screening, in a split-valence basis, with 30% exact and 70% non-collinear Slater exchange, whose spin part is scaled where a transition metal's spin would otherwise change. In tests that scaling itself lowered a state by up to 0.14 eV (2% of an ionisation energy), and which states had it isn't recorded. The shift can also miss much of a degenerate level's lowering, which matters most in small radicals of heavy metals. Adiabatic values and thresholds are for 0 K, with the same unscaled zero-point energies. Vertical ones have none. An affinity is positive where the anion lies below the neutral.", "neutrals_whose_search_was_refined_in_PBE0-D3(BJ)_in_dft": ["ScBr3", "ScBr2"]}, "checks_against_measurements": ["On 24 measured vertical ionisation energies of transition metals' compounds (d⁰ and d¹⁰ halides and oxides, metallocenes and two carbonyls), ωB97M-V is off by a mean of 0.22 eV (2.3%), which passes the limit of 5% that was set beforehand, as do its trends. It had no case like this one, so this counts as unchecked.", "On 23 measured adiabatic ionisation energies of transition metals' compounds (small oxides, carbonyls, Cp compounds and three monofluorides), ωB97M-V is off by a mean of 0.22 eV (2.9%), which passes the limit of 5% that was set beforehand, as do its trends. It had no case like this one, so this counts as unchecked.", "On 36 measured adiabatic electron affinities of transition metals' compounds (mostly oxides and carbonyls, with only two halides), ωB97M-V is off by a mean of 0.20 eV (9.8%), which passes the limit of 12% that was set beforehand, as do its trends. It had no case like this one, so this counts as unchecked.", "On 14 measured vertical detachment energies (two thirds of them of metal halides' closed-shell anions), ωB97M-V is off by a mean of 0.13 eV (2.7%), but that is too few to judge. It gave no value for 1 more. Its mean signed error is -2.0%, and its largest is 0.22 eV. Its differences between related molecules are 17% off, and 5 of the 5 that are clearly not zero have the right sign. The other methods' mean errors are PBE0-D3(BJ) 11.1% on 14, r²SCAN-D4 15.0% on 14, B2GP-PLYP-D3(BJ) 5.4% on 14, CCSD(T) 1.2% on 14.", "On 16 measured thresholds of dissociative ionisation (of halomethanes, three hydrides and three carbonyls), ωB97M-V is off by a mean of 0.25 eV (2.1%), which passes the limit of 3% that was set beforehand, as do its trends. It had no case like this one, so this counts as unchecked.", "Vertical affinities and the other thresholds have no check of their own."], "check_of_the_search": "120 of these molecules, of up to 25 atoms, were drawn at random and calculated again from other starts, with twice the search. Of 63 main-group ones, 59 kept their ionisation energies and adiabatic affinity within 0.05 eV (about 0.5% of an ionisation energy), and in 1 a value changed by over 0.2 eV or only one search found the ion. Of 57 with a transition metal, 54 kept their ionisation energies and adiabatic affinity within 0.05 eV (about 0.5% of an ionisation energy), and in none a value changed by over 0.2 eV or only one search found the ion.", "check_in_a_second_code": "Psi4 1.11 repeated ωB97M-V's single points for 56 small molecules drawn at random, from its own first guess and with no search for the electronic state. Of 99 adiabatic ionisation energies and affinities, 88 agree within 0.02 eV (about 0.2% of an ionisation energy, or 1% of an affinity), and 9 differ by over 0.1 eV. In 8 of those Psi4's total energies are the higher, as they would be if it stopped in a higher state. The median difference is 0.3 meV. ", "doubts": ["Some of these results are doubtful; see the notes after them."], "ionisation": {"vertical_ionisation_energy": {"eV": {"ωB97M-V": 10.73, "PBE0-D3(BJ)": 10.26, "r²SCAN-D4": 10.06, "B2GP-PLYP-D3(BJ)": 10.55, "CCSD(T)": 10.77}, "agreement": "They agree on its sign, and span 0.71 eV (7% of ωB97M-V's).", "of_which_eV": {"spin–orbit": -0.05}}, "adiabatic_ionisation_energy": {"eV": {"ωB97M-V": 10.13, "PBE0-D3(BJ)": 9.95, "r²SCAN-D4": 9.91, "B2GP-PLYP-D3(BJ)": 10.12, "CCSD(T)": 10.25}, "agreement": "They agree on its sign, and span 0.34 eV (3% of ωB97M-V's).", "of_which_eV": {"zero-point": 0.0, "spin–orbit": -0.02}}, "the_ion's_relaxation_from_the_neutral's_structure_in_ωB97M-V_eV": -0.64, "the_orbital_that_is_emptied_in_ωB97M-V": {"percent_on": {"Br 4p": 100}, "rms_radius_Å": 2.7, "without_that_electron_it_is_a": "doublet"}}, "attachment": {"vertical_electron_affinity": {"eV": {"ωB97M-V": 1.85, "PBE0-D3(BJ)": 1.81, "r²SCAN-D4": 1.77, "B2GP-PLYP-D3(BJ)": 1.69, "CCSD(T)": 1.73}, "agreement": "They agree on its sign, and span 0.16 eV (9% of ωB97M-V's).", "of_which_eV": {"spin–orbit": 0.0}}, "adiabatic_electron_affinity": {"eV": {"ωB97M-V": 2.14, "PBE0-D3(BJ)": 2.04, "r²SCAN-D4": 1.99, "B2GP-PLYP-D3(BJ)": 1.95, "CCSD(T)": 1.96}, "agreement": "They agree on its sign, and span 0.19 eV (9% of ωB97M-V's).", "of_which_eV": {"zero-point": 0.01, "spin–orbit": 0.0}}, "anion's_vertical_detachment_energy": {"eV": {"ωB97M-V": 2.39, "PBE0-D3(BJ)": 2.29, "r²SCAN-D4": 2.21, "B2GP-PLYP-D3(BJ)": 2.19, "CCSD(T)": 2.21}, "agreement": "They agree on its sign, and span 0.20 eV (8% of ωB97M-V's).", "of_which_eV": {"spin–orbit": -0.01}}, "the_ion's_relaxation_from_the_neutral's_structure_in_ωB97M-V_eV": -0.28, "the_extra_electron's_orbital_in_the_relaxed_anion_in_ωB97M-V": {"percent_on": {"Sc 3d": 60, "Sc 4s": 21, "beyond the free atoms' filled and partly filled shells": 19}, "rms_radius_Å": 1.5, "without_that_electron_it_is_a": "singlet"}}, "breaking": {"a_threshold_is": "The least energy that an electron has to bring, for two parts at rest in their lowest forms. An ion can appear later than that, since no barrier or rate of breaking is calculated, and attachment happens only at the molecule's resonances, which aren't calculated either. A negative threshold means that the step gives out energy. To break a bond into neutrals or an ion pair, an electron usually has to excite the molecule first, which can take several eV more than the energy given. Only the breaks that are listed were calculated, and another, such as one within a ligand or the loss of H2 or HX, may need less.", "breaks": [{"parts": [{"species": "ScBr2", "name": "scandium dibromide", "spins": {"ScBr2": "doublet"}, "notes": ["Its ions weren't calculated here."]}, {"species": "Br", "name": "bromine atom", "spins": {"Br": "doublet", "Br⁺": "triplet", "Br⁻": "singlet"}, "in_ωB97M-V_eV": {"adiabatic ionisation energy": 11.71, "adiabatic electron affinity": 3.23}}], "thresholds": [{"bond dissociation energy at 0 K": "ScBr3 → ScBr2 + Br", "eV": {"ωB97M-V": 4.24, "PBE0-D3(BJ)": 4.47, "r²SCAN-D4": 4.58, "B2GP-PLYP-D3(BJ)": 4.6, "CCSD(T)": 4.68}, "agreement": "They agree on its sign, and span 0.44 eV (10% of ωB97M-V's).", "of_which_eV": {"zero-point": -0.04, "spin–orbit": -0.15}}, {"dissociative ionisation": "e⁻ + ScBr3 → ScBr2 + Br⁺ + 2 e⁻", "eV": {"ωB97M-V": 15.95, "PBE0-D3(BJ)": 16.22, "r²SCAN-D4": 16.4, "B2GP-PLYP-D3(BJ)": 16.27, "CCSD(T)": 16.35}, "agreement": "They agree on its sign, and span 0.45 eV (3% of ωB97M-V's).", "of_which_eV": {"zero-point": -0.04, "spin–orbit": -0.2}, "dissociation_energy_of_ScBr3⁺_into_these_in_ωB97M-V_eV": 5.83}, {"dissociative attachment": "e⁻ + ScBr3 → ScBr2 + Br⁻", "eV": {"ωB97M-V": 1.01, "PBE0-D3(BJ)": 1.21, "r²SCAN-D4": 1.26, "B2GP-PLYP-D3(BJ)": 1.37, "CCSD(T)": 1.42}, "agreement": "They agree on its sign, and span 0.41 eV (41% of ωB97M-V's).", "of_which_eV": {"zero-point": -0.04, "spin–orbit": 0.0}, "dissociation_energy_of_ScBr3⁻_into_these_in_ωB97M-V_eV": 3.16}]}], "notes": ["Some or all of the channels that give an ion of ScBr2 are missing here, and they may need much less than those given."]}, "structures": [{"species": "ScBr3", "spin": "singlet", "in_ωB97X-D3(BJ)": {"parts": [{"part": "Sc", "count": 1, "Hirshfeld_charge_e": 0.59}, {"part": "Br", "count": 3, "distances_Å": {"Sc–Br": 2.411}, "Hirshfeld_charge_e": -0.2}], "angles_degrees": {"Br–Sc–Br": [120]}, "zero_point_energy_eV": 0.075, "harmonic_wavenumbers_cm⁻¹": "59 60 62 224 404 404", "atoms_Å": "Sc 0.000 0.000 0.000; Br -1.565 -0.986 -1.547; Br -0.697 0.552 2.241; Br 2.269 0.435 -0.688"}}, {"species": "ScBr3⁺", "spin": "doublet", "⟨S²⟩_in_ωB97M-V": 0.76, "starts_relaxed": {"by the learned potential": 18, "by DFT": 7}, "in_ωB97X-D3(BJ)": {"parts": [{"part": "Sc", "count": 1, "Hirshfeld_charge_e": 0.81, "Hirshfeld_spin": 0.0}, {"part": "Br", "count": 1, "distances_Å": {"Sc–Br": 2.333}, "Hirshfeld_charge_e": -0.04, "Hirshfeld_spin": 0.01}, {"part": "Br", "count": 2, "distances_Å": {"Sc–Br": 2.472}, "Hirshfeld_charge_e": 0.12, "Hirshfeld_spin": 0.5}], "angles_degrees": {"Br–Sc–Br": [72, 120]}, "zero_point_energy_eV": 0.076, "harmonic_wavenumbers_cm⁻¹": "45 51 140 245 304 436", "atoms_Å": "Sc 0.000 0.000 0.000; Br -1.628 0.037 -1.671; Br -0.102 1.611 1.873; Br 1.952 1.507 -0.158"}}, {"species": "ScBr3⁻", "spin": "doublet", "⟨S²⟩_in_ωB97M-V": 0.75, "starts_relaxed": {"by the learned potential": 18, "by DFT": 7}, "in_ωB97X-D3(BJ)": {"parts": [{"part": "Sc", "count": 1, "Hirshfeld_charge_e": 0.15, "Hirshfeld_spin": 0.95}, {"part": "Br", "count": 3, "distances_Å": {"Sc–Br": 2.543}, "Hirshfeld_charge_e": -0.38, "Hirshfeld_spin": 0.02}], "angles_degrees": {"Br–Sc–Br": [120]}, "zero_point_energy_eV": 0.061, "harmonic_wavenumbers_cm⁻¹": "52 53 74 171 316 316", "atoms_Å": "Sc 0.000 0.000 0.000; Br -1.655 -1.023 -1.637; Br -0.737 0.587 2.360; Br 2.398 0.439 -0.723"}}], "notes_on_the_results": {"doubts": ["ωB97M-V is 0.43 eV from CCSD(T) for ScBr3 → ScBr2 + Br (and over 0.35 eV for 2 more thresholds), so the main value is unsure."]}, "run_times": ["ωB97X-D3(BJ) relaxations of a neutral species, with its vibrations, and its single points in four functionals and with spin–orbit coupling, and its ions at that structure, its Hartree–Fock orbitals and its dipole in small fields, in PySCF, 2 runs (1 to 4 atoms): 18 to 1,074 s each on 4 vCPUs (AMD EPYC).", "CCSD(T) in a quadruple-zeta basis, in PySCF, 7 runs (3 to 4 atoms): 136 to 712 s each on 8 vCPUs (AMD EPYC, Intel Xeon).", "search over the ions' shapes, conformers and spins, with the learned potential OrbMol-v2 (4 atoms): 16 s on 4 vCPUs (AMD EPYC).", "ωB97X-D3(BJ) relaxations of a cation, with its vibrations, and its single points in four functionals and with spin–orbit coupling, in PySCF, 2 runs (1 to 4 atoms): 17 to 1,493 s each on 4 vCPUs (AMD EPYC).", "ωB97X-D3(BJ) relaxations of an anion, with its vibrations, and its single points in four functionals and with spin–orbit coupling, in PySCF, 2 runs (1 to 4 atoms): 22 to 1,029 s each on 4 vCPUs (AMD EPYC).", "ωB97X-D3(BJ) relaxations of a neutral species, with its vibrations, and its single points in four functionals and with spin–orbit coupling, in PySCF (3 atoms): 268 s on 4 vCPUs (AMD EPYC).", "CCSD(T) in a quadruple-zeta basis, in PySCF, 3 runs (1 atoms): 13 to 16 s each on 4 vCPUs (AMD EPYC)."]}